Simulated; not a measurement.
{"formula": "CuMg2AlSe4", "space_group": "I-42m", "property": "Seebeck coefficient against doping and temperature", "of": {"carriers": "holes"}, "method": {"name": "Boltzmann equation at a constant relaxation time, on r²SCAN's bands with spin–orbit coupling", "program": "The DFT code and BoltzTraP2 26.3.1"}, "notes": ["BoltzTraP2 interpolated the bands from 94 k-points that symmetry leaves distinct, and misses further points near the edges by about 2 meV.", "Each mass is that of one parabolic band with as many holes and the same conductivity or Seebeck coefficient.", "The values without an axis are for grains of all orientations side by side.", "While one sign of carrier conducts, the coefficient depends on how the relaxation time changes with energy, and not on its length. The second set of values has scattering in proportion to the density of states, which in doped crystals missed measurements by more, nearly always falling short, and sometimes had the wrong sign.", "Doping only moves the Fermi level in the static crystal's bands, which is crude at 10²¹ per cm³. Phonon drag and polarons are left out, and whether the crystal can be so doped or so heated isn't calculated.", "The remaining notes are on the crystal's structure and ground state.", "r²SCAN puts Cu's and Ag's filled d levels too high, so such a compound's gap is typically 0.6 to 1.1 eV too narrow, and can close."], "caution": "Some of these results are doubtful; see the notes after them.", "values": {"net_doping_per_cm3": [1e+18, 1e+19, 1e+20, 1e+21], "seebeck_coefficient_microvolt_per_K": {"300 K": [683, 486, 301, 154], "600 K": [818, 620, 423, 235], "900 K": [864, 666, 468, 272]}, "seebeck_coefficient_with_scattering_by_density_of_states_microvolt_per_K": {"300 K": [532, 335, 151, 29], "600 K": [698, 500, 306, 140], "900 K": [788, 592, 395, 214]}, "seebeck_coefficient_by_axis_microvolt_per_K": {"a": {"300 K": [709, 512, 324, 169], "600 K": [837, 639, 442, 252], "900 K": [879, 681, 483, 286]}, "c": {"300 K": [642, 445, 262, 121], "600 K": [765, 567, 370, 181], "900 K": [806, 607, 409, 212]}}, "conductivity_over_relaxation_time_1e18_per_ohm_m_s": {"300 K": [0.009, 0.089, 0.84, 6.3], "600 K": [0.0051, 0.051, 0.51, 4.6], "900 K": [0.0041, 0.041, 0.41, 3.9]}, "conductivity_over_relaxation_time_by_axis_1e18_per_ohm_m_s": {"a": {"300 K": [0.0083, 0.082, 0.8, 6.6], "600 K": [0.0056, 0.056, 0.56, 5.3], "900 K": [0.0049, 0.049, 0.49, 4.7]}, "c": {"300 K": [0.011, 0.1, 0.93, 5.7], "600 K": [0.0041, 0.041, 0.4, 3.3], "900 K": [0.0025, 0.025, 0.25, 2.2]}}, "fermi_level_below_the_valence_band_top_eV": {"300 K": [-0.13, -0.07, -0.01, 0.07], "600 K": [-0.35, -0.23, -0.11, 0.01], "900 K": [-0.59, -0.42, -0.24, -0.05]}, "conductivity_mass_in_electron_masses": {"300 K": [3.1, 3.2, 3.4, 4.5], "600 K": [5.5, 5.5, 5.6, 6.1], "900 K": [6.9, 6.9, 6.9, 7.2]}, "seebeck_mass_in_electron_masses": {"300 K": [4.3, 4.4, 4.8, 6.3], "600 K": [6.2, 6.2, 6.2, 6.5], "900 K": [5.9, 5.9, 5.9, 5.8]}, "highest_power_factor_over_relaxation_time_1e10_W_per_m_K2_s": {"300 K": 15, "600 K": 26, "900 K": 29}, "doping_at_that_power_factor_per_cm3": {"300 K": 1e+21, "600 K": 1e+21, "900 K": 1e+21}, "seebeck_coefficient_at_that_power_factor_microvolt_per_K": {"300 K": 154, "600 K": 235, "900 K": 272}, "gap_of_these_bands_eV": 1.92}, "structure": {"cell": {"a": 5.767, "c": 11.493}, "sites": [["Cu", "2a", 0, 0, 0], ["Mg", "4d", 0, 0.5, 0.25], ["Al", "2b", 0, 0, 0.5], ["Se", "8i", 0.2457, 0.2457, 0.3844]], "relaxed_in": "r²SCAN", "starting_structure": "a calculated one from the Alexandria database"}, "ground_state": {"method": "r²SCAN", "program": "dft", "energy_above_hull_meV_per_atom": 18, "magnetic_order": "none"}, "notes_on_the_results": {"notes": ["The bands have a gap of 1.92 eV, against a gap of 1.94 eV without spin–orbit coupling.", "Within 0.3 eV of their top, the valence bands have maxima at Γ (one valley), at Γ (one valley, 0.11 eV lower), at Γ (one valley, 0.16 eV lower) and at the zone-boundary point k = (0.5, 0.5, 0) (2 valleys, 0.20 eV lower). Here k is in the reciprocal axes of the conventional cell. Valleys with a barrier of under 15 meV between them count as one.", "The highest power factor is sought among the dopings of 10¹⁷ to 10²¹ per cm³ that give the coefficient the carriers' own sign, and leave the Fermi level within 0.5 eV of the gap. At 300, 600 and 900 K it is still rising at one of those limits."], "on_the_method": {"known_error": "In our only tests with gaps over 1 eV in r²SCAN, on three oxides and TiCoSb, whose gaps reach 2.2 eV, it fell short of all 14 measured coefficients, typically by a third."}}, "run_times": {"this_property": ["r²SCAN+SOC single point with band energies, 3 runs (8 atoms, 75 k-points): from 9 s (bands at 19 k-points) to 20 s (bands at 73 k-points) on 16 vCPUs (AMD EPYC), summing to 43 s.", "r²SCAN+SOC single point with band energies (8 atoms, 75 k-points, bands at 3 k-points): 22 s on 4 vCPUs (AMD EPYC).", "BoltzTraP2, band interpolation and Boltzmann transport (8 atoms, 14 bands, 94 irreducible k-points): 9 s on 4 vCPUs (Intel Xeon).", "BoltzTraP2, band interpolation and search for valleys (8 atoms, 14 bands, 94 irreducible k-points): 8 s on 4 vCPUs (Intel Xeon).", "Together these used 14 vCPU-minutes."]}}